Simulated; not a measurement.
{"formula": "Tb2Rh3Ge5", "space_group": "Ibam", "property": "magnetic ground state among collinear orders", "method": {"name": "r²SCAN", "program": "our DFT code", "known_error": "On metals with no moment on V to Ni or in an f shell in our tests, it told rightly whether a magnet has a net moment or is an antiferromagnet in 4 of 7, gave moments to 7 of 18 that have no magnetic order, and made weak magnets' moments several times too large. Its competing phases and elements may have used any of our builds. Put on one zero, their energies agreed within 0.13 meV per atom in nine of ten, but about one magnetic run in fifty ended in another state."}, "notes": ["The moments are spins alone, and a site's is that within a sphere whose radius is about 0.4 of its atom's shortest bond.", "A label such as Rh1 counts that element's sites, in the structure's order.", "The polarisation is averaged over about 0.1 eV.", "Tb is calculated as trivalent, with its 4f electrons held in the core, so their moment and levels are left out. Its PAW file is pslibrary's, regenerated with an added f projector that was set by agreement with VASP."], "caution": "Some of these results are doubtful; see the notes after them.", "structure": {"cell": {"a": 10.049, "b": 11.871, "c": 5.943}, "sites": [["Tb", "8j", 0.229, 0.3657, 0], ["Rh", "4a", 0, 0, 0.25], ["Rh", "8j", 0.1068, 0.642, 0], ["Ge", "4b", 0.5, 0, 0.25], ["Ge", "8g", 0, 0.2206, 0.25], ["Ge", "8j", 0.1629, 0.0981, 0]], "relaxed_in": "r²SCAN", "starting_structure": "a calculated one from the Materials Project"}, "values": {"magnetic_order_without_4f_moments": "ferromagnetic", "kind_of_order_is_decided_in_this_method": false, "net_moment_without_4f_moments_μB_per_formula_unit": 0.1, "magnetisation_without_4f_moments_T": 0.007, "site_moments_without_4f_moments_μB": {"Rh1": 0.08}, "spin_polarisation_at_fermi_level_percent_without_4f_moments": 8, "list_of_orders": [{"order": "parallel spins", "energy_meV_per_magnetic_atom": 0}, {"order": "no moments", "energy_meV_per_magnetic_atom": 0.7}]}, "ground_state": {"method": "r²SCAN", "program": "our DFT code", "energy_above_hull_meV_per_atom": 0}, "notes_on_the_results": {"notes": ["By their coarse meshes of k-points, the list's energies can be several meV off.", "The crystal's relaxation began in space group C2/c with 20 atoms in the primitive cell, and ended within 0.03 Å of the higher symmetry of space group Ibam.", "The magnetic order is undecided, since the lowest states are too close to rank with confidence. The values are for one of them. DFT often gives a metal weak moments, outside its 4f shells, that the real one lacks, so this one's may not be real. In the real crystal, ordered 4f spins can induce such weak moments, and set their order.", "This is the lowest state found from seven collinear starts. The list's distances and energies, per magnetic atom, are from rougher runs with fewer k-points, on the structure relaxed from parallel spins. With the two compared states relaxed and with the full k-points, the best other state lies 0.1 meV per magnetic atom higher. The atoms that count as magnetic here are 1/3 of the Rh."]}}